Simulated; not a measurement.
{"formula": "C10H10Cl2N2O", "space_group": "P-1", "property": "effective masses", "method": {"name": "r²SCAN+rVV10 without spin–orbit coupling or phonons, as the bare bands' conductivity masses, averaged over each edge's carriers at 300 K", "program": "The DFT code and BoltzTraP2 26.3.1"}, "notes": ["A carrier's mass is the harmonic mean over directions.", "The distance to the next band is the least at one k-point, among the states within 0.1 eV of the edge.", "Values are capped at 50 mₑ. A heavier mass is only rough, and the interpolation's noise can make it far too light.", "Coordinates of k are in the reciprocal axes of the conventional cell.", "The remaining notes are on the crystal's structure and ground state.", "In a crystal of molecules, the gap in r²SCAN+rVV10 was typically 35 to 45% narrower than by G₀W₀ in our tests."], "structure": {"cell": {"a": 7.278, "b": 8.115, "c": 9.701, "alpha": 71.14, "beta": 79.95, "gamma": 87.8}, "sites": [["C", "2i", 0.0613, 0.2741, 0.4677], ["C", "2i", 0.1204, 0.8136, 0.5168], ["C", "2i", 0.1364, 0.4022, 0.3202], ["C", "2i", 0.1756, 0.0711, 0.0785], ["C", "2i", 0.2068, 0.8967, 0.0955], ["C", "2i", 0.2382, 0.1944, 0.9425], ["C", "2i", 0.2988, 0.8456, 0.9784], ["C", "2i", 0.3259, 0.1484, 0.8211], ["C", "2i", 0.3555, 0.9718, 0.8427], ["C", "2i", 0.4012, 0.2873, 0.6791], ["H", "2i", 0.0605, 0.3909, 0.2366], ["H", "2i", 0.1106, 0.8897, 0.5926], ["H", "2i", 0.1036, 0.1114, 0.1694], ["H", "2i", 0.1198, 0.535, 0.3246], ["H", "2i", 0.1674, 0.8989, 0.4046], ["H", "2i", 0.1595, 0.8001, 0.2016], ["H", "2i", 0.2272, 0.7162, 0.5476], ["H", "2i", 0.2849, 0.3861, 0.285], ["H", "2i", 0.3279, 0.7098, 0.9923], ["H", "2i", 0.3551, 0.426, 0.4739], ["O", "2i", 0.4532, 0.6331, 0.3317], ["N", "2i", 0.1397, 0.2364, 0.5828], ["N", "2i", 0.3047, 0.3232, 0.5668], ["Cl", "2i", 0.2055, 0.4134, 0.9226], ["Cl", "2i", 0.4711, 0.9094, 0.6957]], "relaxed_in": "r²SCAN+rVV10", "starting_structure": "a measured one from the Crystallography Open Database"}, "values": {"electron_mass_mₑ": 3.9, "electron_masses_by_direction_mₑ": {"at 12° from [11−1]": 2.0, "at 18° from a": 3.7, "at 12° from [011]": "over 50"}, "electron_density_of_states_mass_mₑ": 5.9, "effective_density_of_conduction_states_at_300_K_per_cm3": 3.6e+20, "conduction_bottom_at": "zone-boundary point k = (0.5, 0, 0.5)", "distance_to_the_next_conduction_band_eV": 0.12, "hole_mass_mₑ": 4.0, "hole_masses_by_direction_mₑ": {"at 8° from [110]": 1.6, "along [1−10]": 6.9, "normal to the ab plane": "over 50"}, "hole_density_of_states_mass_mₑ": 5.9, "effective_density_of_valence_states_at_300_K_per_cm3": 3.6e+20, "valence_top_at": "zone-boundary point k = (0.5, 0, 0)", "distance_to_the_next_valence_band_eV": 0.18}, "ground_state": {"method": "r²SCAN+rVV10", "program": "dft", "energy_above_hull_meV_per_atom": 336, "magnetic_order": "none"}, "notes_on_the_results": {"notes": ["Electrons, whose edge lies at the zone-boundary point k = (0.5, 0, 0.5): 2.04 mₑ at 12° from [11−1], 3.68 at 18° from a and 71 at 12° from [011], with a harmonic mean of 3.87. Their density-of-states mass, with all bands and valleys, is 5.90 mₑ. At the edge's own wavevector, the next band lies 0.31 eV higher. Among the states within 0.1 eV of the edge, that vertical distance falls to about 0.12 eV.", "The valence band comes within 0.02 eV of its top at the zone-boundary point k = (0.5, 0, 0.5) too.", "Holes, whose edge lies at the zone-boundary point k = (0.5, 0, 0): 1.65 mₑ at 8° from [110], 6.91 along [1−10] and over 1100 normal to the ab plane, with a harmonic mean of 3.98. Their band comes within 0.02 eV of that edge at the zone-boundary point k = (0.5, 0, 0.5), where the gap counts as direct. Their density-of-states mass, with all bands and valleys, is 5.91 mₑ. At the edge's own wavevector, the next band lies 0.39 eV lower. Among the states within 0.1 eV of the edge, that vertical distance falls to about 0.18 eV."], "on_the_method": {"known_error": "We have no test on crystals of molecules or on bands as narrow as its electrons' and holes', whose masses depend strongly on the functional, and whose real carriers often hop as small polarons."}}, "run_times": {"this_property": ["r²SCAN+rVV10 single point with band energies, 6 runs (50 atoms, 24 k-points): from 11 s (bands at 1 k-point) to 47 s (bands at 289 k-points) on 16 vCPUs, summing to 3.0 min.", "BoltzTraP2, band interpolation and Boltzmann transport (50 atoms, 9 bands, 432 irreducible k-points): 7 s on 4 vCPUs (AMD EPYC).", "Together these used 48 vCPU-minutes."]}}